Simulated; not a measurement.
{"material": "amorphous SiO₂/largely crystalline HfO₂ with an oxide layer of 75% Pr and 25% Zr", "family": "dipole layers between amorphous silica and largely crystalline hafnia", "design": {"dopant": "Zr", "codopant": "Pr", "share": 75}, "added_cations_1e14_per_cm2": {"Pr": 5.44, "Zr": 1.81}, "method": "Learned potentials made this structure. NEP89 quenched the two films, and PET-MAD relaxed them, and then, with every mass set to 25 u, melted the middle of the stack at 5000 K, held it at 3200 K for 4.5 ps, cooled it to 1400 K in 9 ps and then to 100 K, and relaxed it. r²SCAN in our DFT code at 500 eV (PAW, Γ point, dipole correction) then relaxed it for up to 12 steps, towards 0.12 eV/Å. Atoms tagged 0 stayed where the potentials put them, and those tagged 2 moved as one body. The undoped stacks' and crystalline oxides' values were calculated beforehand in our DFT code, with the same PAW files. A threshold shift is the vacuum step of a blank, which is the same stack with a layer of HfO₂, less this stack's. The learned potential is poor for open 4f shells, so it melted La in place of Pr, and only the DFT relaxation tells the two apart. There Pr is trivalent, with its 4f electrons held in the core, so their levels are left out of the gap.", "check_against_measurements": "This method missed its check: for six elements, differences between mean shifts were 0.32 V off, where 0.25 was allowed and predicting no change gives 0.44. That supports a large change's direction, and not its size. The other quantities are unchecked. No measured shift was compared for Pr. No measured shift was compared for Zr.", "limits": "There is no silicon channel, gate metal or fixed charge, and the layer was put at the interface by hand. The potentials have no explicit long-range electrostatics. PET-MAD's energies favour large dipoles more than r²SCAN's do, so it probably exaggerates differences between layers. The slab's free faces can set its gap. The melt's height is fixed by an assumed volume for each oxide, which the added thickness mostly repeats.", "note": "This is one small glass. Its step scatters from glass to glass by 0.6 to 1.2 V, depending on the layer, so only the mean of many is a prediction. A state's shares are as our DFT code divides it among the atoms, and another division would give other shares.", "caution": "Some of these results are doubtful; see the notes after them.", "zero_of_the_shifts": "The blank only adds HfO₂ to HfO₂, which should shift nothing, yet its vacuum step lies 0.26 ± 0.05 V from that of the stack with no layer, for an unknown cause. So the zero of these shifts is unsure by about that much, and those from the blank were mostly more negative than the measured ones.", "threshold_shift_of_all_cells_V": {"mean": -0.411, "standard_error": 0.062, "cells": 128, "mean_from_the_stack_with_no_layer": -0.146}, "r2SCAN": {"vacuum_step_hafnia_less_silica_eV": 0.014, "slab_gap_eV": 3.213, "highest_filled_state_shares": {"Si": 0.0, "O": 0.95, "Hf": 0.05, "Pr": 0.0, "Zr": 0.0}, "lowest_empty_state_shares": {"Si": 0.21, "O": 0.59, "Hf": 0.01, "Pr": 0.16, "Zr": 0.03}, "threshold_shift_V": -1.488, "largest_force_left_eV_per_angstrom": 0.053, "dopants": {"Pr": {"effective_coordination_number": 5.33, "oxygen_bond_angstrom": 2.395, "share_of_its_oxygens_on_Si": 0.48, "share_of_its_oxygens_on_Hf": 0.39}, "Zr": {"effective_coordination_number": 5.02, "oxygen_bond_angstrom": 2.053, "share_of_its_oxygens_on_Si": 0.22, "share_of_its_oxygens_on_Hf": 0.44}}, "Si_O_Si_bridges": 40, "oxygens_on_one_Si": 15, "O_O_bonds": 0}, "structure_from_the_learned_potentials": {"cell_angstrom": [10.5, 10.5, 29.0], "elements": "Si Si O O O O O Si O O Si O O O Si O O O Si O O Si Si O O O O Si O O O O Si O Si O Si O Si O O O O O Si O Si Si Si O O Si Si O O O O O O Si O O O O O Si O Si Si O Si O O O O Hf O Hf Hf Hf O O O O O O Hf Hf Hf O O O Hf Hf Hf O O O O O Hf O O O O Hf Hf O O Hf O Hf O O O Hf Hf O O O Hf Hf O O Hf O Hf Hf O Hf O Hf O O O O O O O O O O O O O O Pr O Pr Zr O O Pr O O Pr O O O O O Zr Pr Pr O", "tags": "000111010100000011001001000110110001111011011111100000000101101100010110222122122112112112122112112122221111222212121212121111222122111111112222111111111111111111111", "positions_angstrom": [[7.484, 8.54, 6.048], [7.099, 0.85, 6.037], [1.597, 6.34, 5.706], [5.695, 1.723, 11.92], [1.647, 2.077, 13.007], [8.077, 9.188, 11.459], [4.735, 9.194, 8.715], [3.454, 8.946, 11.567], [6.748, 2.186, 5.17], [9.699, 0.775, 10.992], [2.865, 2.581, 6.173], [6.34, 3.605, 7.281], [8.898, 7.745, 6.095], [1.711, 3.65, 5.736], [1.023, 4.974, 6.347], [5.766, 0.5, 6.936], [0.134, 3.771, 14.354], [8.037, 3.947, 11.649], [5.43, 6.338, 5.812], [4.28, 2.982, 5.533], [0.042, 3.191, 11.062], [6.027, 9.98, 8.187], [9.657, 0.68, 7.867], [9.637, 4.991, 9.564], [5.428, 6.012, 7.427], [2.886, 7.628, 7.663], [1.308, 4.886, 7.949], [1.617, 3.553, 13.706], [1.254, 6.217, 10.452], [9.919, 5.189, 6.156], [6.729, 0.196, 9.654], [1.879, 4.799, 12.634], [6.574, 5.019, 8.063], [10.076, 2.051, 8.661], [5.82, 3.424, 5.74], [1.747, 1.504, 9.956], [5.42, 0.721, 10.74], [9.466, 3.866, 16.744], [0.958, 6.017, 12.084], [6.456, 7.503, 5.382], [4.338, 1.202, 9.637], [5.643, 0.511, 18.663], [7.07, 8.876, 7.596], [2.616, 9.823, 12.636], [9.411, 4.347, 11.018], [6.288, 4.96, 9.618], [1.469, 7.289, 14.754], [9.456, 3.112, 15.284], [8.562, 10.201, 10.384], [3.097, 2.569, 7.772], [2.08, 8.963, 5.576], [1.762, 10.338, 6.407], [2.645, 7.499, 6.058], [8.332, 1.097, 7.056], [2.472, 10.2, 7.851], [7.482, 9.965, 5.236], [10.321, 6.966, 8.106], [2.671, 8.829, 10.12], [4.007, 6.961, 5.369], [0.465, 5.784, 9.048], [9.549, 1.502, 15.142], [2.395, 1.121, 5.652], [9.232, 9.993, 8.916], [3.355, 3.581, 10.236], [0.201, 0.15, 6.736], [9.241, 6.435, 6.985], [7.943, 5.784, 7.676], [0.198, 1.869, 10.177], [3.154, 8.936, 8.584], [4.902, 9.819, 11.44], [3.112, 2.274, 9.377], [5.884, 4.93, 5.084], [5.598, 4.164, 21.9], [5.6, 7.665, 21.893], [8.126, 0.671, 22.094], [7.507, 0.578, 19.439], [8.123, 7.669, 22.091], [4.342, 0.664, 23.477], [4.116, 0.742, 19.809], [9.591, 4.167, 23.489], [2.872, 7.661, 22.084], [1.569, 9.438, 20.243], [4.101, 9.115, 19.994], [0.351, 0.677, 21.896], [1.138, 7.268, 13.092], [1.719, 5.878, 20.307], [4.343, 4.162, 23.482], [9.607, 8.741, 18.32], [0.639, 0.711, 19.673], [5.632, 2.416, 23.857], [1.027, 8.798, 15.263], [0.347, 4.165, 21.906], [9.592, 7.668, 23.478], [5.706, 7.806, 19.765], [4.3, 6.78, 16.679], [3.192, 2.41, 23.912], [8.065, 1.652, 17.817], [3.108, 8.252, 17.592], [0.383, 9.419, 23.84], [10.059, 2.408, 19.42], [1.76, 9.415, 22.373], [0.35, 7.663, 21.895], [2.876, 0.668, 22.086], [3.193, 9.412, 23.898], [1.862, 2.287, 20.316], [0.866, 4.071, 19.795], [5.225, 4.627, 19.446], [5.662, 7.027, 15.27], [8.442, 5.923, 23.91], [9.595, 0.669, 23.48], [5.602, 0.675, 21.898], [1.756, 2.415, 22.386], [6.97, 9.286, 20.277], [5.631, 9.416, 23.844], [4.328, 2.802, 19.404], [7.008, 5.917, 22.382], [10.494, 5.7, 17.327], [8.123, 4.168, 22.103], [3.003, 7.037, 15.118], [3.193, 5.918, 23.908], [2.078, 9.827, 16.838], [7.01, 9.419, 22.381], [2.89, 3.498, 14.687], [2.334, 0.622, 15.388], [8.364, 3.457, 18.678], [9.361, 10.122, 19.758], [4.34, 7.662, 23.472], [1.755, 5.912, 22.385], [8.444, 9.418, 23.909], [2.455, 7.678, 19.595], [0.382, 5.919, 23.856], [7.008, 2.419, 22.388], [0.344, 10.209, 17.708], [2.668, 0.692, 18.344], [6.664, 4.256, 18.203], [8.118, 6.857, 14.342], [1.49, 4.382, 17.91], [6.218, 5.713, 12.708], [4.132, 6.46, 19.482], [8.885, 7.037, 17.298], [8.444, 2.417, 23.916], [5.631, 5.916, 23.849], [0.384, 2.414, 23.859], [2.872, 4.164, 22.1], [0.728, 7.432, 18.343], [7.325, 2.412, 20.231], [4.624, 5.223, 11.047], [5.01, 1.732, 15.587], [6.29, 8.06, 13.046], [7.917, 5.106, 13.409], [0.559, 6.2, 15.498], [4.072, 7.5, 11.939], [7.152, 0.928, 15.895], [6.959, 9.383, 14.842], [9.662, 4.985, 19.146], [3.95, 1.451, 13.661], [4.3, 4.945, 17.405], [6.603, 6.005, 20.258], [9.872, 5.536, 12.128], [5.935, 7.631, 17.722], [8.017, 9.489, 17.358], [7.339, 7.821, 16.153], [0.609, 0.136, 13.728], [3.405, 2.887, 16.989], [7.99, 3.541, 14.665]]}, "structure_after_r2SCAN": {"cell_angstrom": [10.5, 10.5, 29.0], "elements": "Si Si O O O O O Si O O Si O O O Si O O O Si O O Si Si O O O O Si O O O O Si O Si O Si O Si O O O O O Si O Si Si Si O O Si Si O O O O O O Si O O O O O Si O Si Si O Si O O O O Hf O Hf Hf Hf O O O O O O Hf Hf Hf O O O Hf Hf Hf O O O O O Hf O O O O Hf Hf O O Hf O Hf O O O Hf Hf O O O Hf Hf O O Hf O Hf Hf O Hf O Hf O O O O O O O O O O O O O O Pr O Pr Zr O O Pr O O Pr O O O O O Zr Pr Pr O", "tags": "000111010100000011001001000110110001111011011111100000000101101100010110222122122112112112122112112122221111222212121212121111222122111111112222111111111111111111111", "positions_angstrom": [[7.484, 8.54, 6.048], [7.099, 0.85, 6.037], [1.597, 6.34, 5.706], [5.8, 1.745, 11.827], [1.762, 1.976, 12.762], [8.137, 9.11, 11.361], [4.735, 9.194, 8.715], [3.577, 8.919, 11.515], [6.748, 2.186, 5.17], [9.753, 0.739, 10.963], [2.865, 2.581, 6.173], [6.34, 3.605, 7.281], [8.898, 7.745, 6.095], [1.711, 3.65, 5.736], [1.023, 4.974, 6.347], [5.766, 0.5, 6.936], [0.24, 3.649, 14.082], [8.134, 3.859, 11.592], [5.43, 6.338, 5.812], [4.28, 2.982, 5.533], [0.145, 3.178, 10.99], [6.027, 9.98, 8.187], [9.657, 0.68, 7.867], [9.65, 4.97, 9.52], [5.428, 6.012, 7.427], [2.886, 7.628, 7.663], [1.308, 4.886, 7.949], [1.736, 3.448, 13.463], [1.308, 6.221, 10.36], [9.919, 5.189, 6.156], [6.781, 0.191, 9.604], [1.988, 4.758, 12.462], [6.574, 5.019, 8.063], [10.076, 2.051, 8.661], [5.82, 3.424, 5.74], [1.784, 1.42, 9.877], [5.499, 0.729, 10.676], [9.745, 3.774, 16.494], [1.037, 5.979, 11.977], [6.456, 7.503, 5.382], [4.397, 1.17, 9.576], [5.974, 0.426, 18.311], [7.07, 8.876, 7.596], [2.804, 9.765, 12.635], [9.493, 4.307, 10.971], [6.282, 4.953, 9.611], [1.692, 7.22, 14.54], [9.618, 2.988, 15.07], [8.628, 10.169, 10.346], [3.097, 2.569, 7.772], [2.08, 8.963, 5.576], [1.762, 10.338, 6.407], [2.645, 7.499, 6.058], [8.332, 1.097, 7.056], [2.472, 10.2, 7.851], [7.482, 9.965, 5.236], [10.321, 6.966, 8.106], [2.696, 8.839, 10.124], [4.007, 6.961, 5.369], [0.468, 5.779, 9.024], [9.708, 1.377, 14.922], [2.395, 1.121, 5.652], [9.272, 9.962, 8.88], [3.378, 3.495, 10.264], [0.201, 0.15, 6.736], [9.241, 6.435, 6.985], [7.943, 5.784, 7.676], [0.259, 1.833, 10.149], [3.154, 8.936, 8.584], [5.012, 9.82, 11.383], [3.147, 2.227, 9.363], [5.884, 4.93, 5.084], [5.915, 4.076, 21.554], [5.917, 7.576, 21.548], [8.442, 0.582, 21.749], [7.827, 0.501, 19.135], [8.439, 7.58, 21.746], [4.658, 0.576, 23.132], [4.454, 0.652, 19.48], [9.908, 4.078, 23.144], [3.188, 7.573, 21.739], [1.887, 9.368, 19.899], [4.417, 9.041, 19.672], [0.668, 0.589, 21.55], [1.318, 7.268, 12.894], [2.047, 5.784, 19.964], [4.66, 4.074, 23.137], [9.872, 8.658, 18.039], [0.932, 0.635, 19.371], [5.948, 2.328, 23.512], [1.23, 8.702, 15.087], [0.664, 4.076, 21.561], [9.908, 7.579, 23.132], [6.008, 7.721, 19.444], [4.562, 6.695, 16.412], [3.509, 2.322, 23.566], [8.408, 1.569, 17.537], [3.389, 8.185, 17.292], [0.7, 9.331, 23.495], [10.361, 2.333, 19.144], [2.076, 9.327, 22.027], [0.666, 7.575, 21.55], [3.192, 0.579, 21.741], [3.509, 9.324, 23.553], [2.189, 2.209, 19.966], [1.171, 3.984, 19.479], [5.538, 4.545, 19.029], [5.894, 6.992, 14.992], [8.758, 5.834, 23.565], [9.912, 0.58, 23.135], [5.919, 0.586, 21.552], [2.072, 2.326, 22.04], [7.295, 9.178, 19.924], [5.948, 9.327, 23.499], [4.653, 2.718, 19.028], [7.324, 5.828, 22.037], [10.756, 5.63, 17.047], [8.44, 4.079, 21.758], [3.231, 6.952, 14.861], [3.51, 5.829, 23.563], [2.344, 9.759, 16.597], [7.327, 9.331, 22.036], [3.03, 3.4, 14.42], [2.452, 0.605, 15.178], [8.668, 3.379, 18.397], [9.661, 10.043, 19.466], [4.657, 7.573, 23.127], [2.072, 5.823, 22.04], [8.761, 9.33, 23.564], [2.752, 7.593, 19.282], [0.699, 5.831, 23.511], [7.324, 2.33, 22.042], [0.618, 10.129, 17.441], [2.996, 0.619, 18.024], [7.004, 4.187, 17.823], [8.313, 6.783, 14.064], [1.772, 4.304, 17.584], [6.258, 5.571, 12.635], [4.428, 6.392, 19.052], [9.154, 6.962, 16.981], [8.76, 2.329, 23.571], [5.948, 5.828, 23.504], [0.7, 2.326, 23.514], [3.189, 4.075, 21.754], [1.009, 7.353, 18.028], [7.602, 2.34, 19.905], [4.615, 5.188, 11.078], [5.16, 1.609, 15.377], [6.477, 7.977, 12.847], [7.951, 4.976, 13.331], [0.788, 6.072, 15.189], [4.23, 7.472, 11.792], [7.291, 0.86, 15.704], [7.167, 9.344, 14.571], [9.965, 4.914, 18.859], [4.036, 1.364, 13.472], [4.618, 4.827, 17.045], [6.893, 5.912, 19.904], [9.965, 5.498, 12.053], [6.214, 7.569, 17.405], [8.306, 9.425, 17.062], [7.594, 7.781, 15.88], [0.733, 0.056, 13.636], [3.585, 2.793, 16.728], [8.1, 3.375, 14.565]]}, "notes_on_the_results": {"known_limit": "Where our DFT code holds a lanthanide's 4f shell in the core, it uses pslibrary's PAW files with an added f projector. That projector was set by agreement with VASP, so a repeat in VASP isn't wholly independent. "}, "run_times": ["melt and quench of 2 cells with the learned potential PET-MAD, 64 runs (165 atoms): 2,134 to 5,197 s each on 4 vCPUs (AMD EPYC, Intel Xeon).", "r²SCAN relaxation in our DFT code, 128 runs (165 atoms): 143 to 984 s each on 16 vCPUs (AMD EPYC, Intel Xeon).", "HSE06 single point in our DFT code, 4 runs (165 atoms): 661 to 1,002 s each on 16 vCPUs (AMD EPYC, Intel Xeon)."]}